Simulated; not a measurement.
{"material": "Ni₃Sn₄ on ZnO(0001)", "family": "contacts to zinc oxide and gallium oxide", "design": {"semiconductor": "ZnO", "face": "(0001)", "contact": "Ni3Sn4"}, "name": "Ni₃Sn₄ on ZnO(0001)", "semiconductor": "ZnO", "semiconductor_face": "(0001)", "contact": "Ni3Sn4", "contact_structure": "relaxed from COD 2106093", "contact_space_group": "C2/m", "spin": "none, so any magnetic order is left out", "terminating_element": null, "segregated_element": null, "method": "Periodic cells of alternating semiconductor and contact, each with two interfaces and its own orientation of the contact, which takes the strain. The learned potential PET-MAD chose each cell's endings and arrangement. Our DFT code then relaxed all but the semiconductor's middle in r²SCAN (PAW, 480 eV). A barrier joins r²SCAN's Fermi level to the bulk's HSE06 band edges through the electrostatic potential in that middle, with spin–orbit coupling in the valence edge. It is the named face's, and the interface energy is the mean of that face's and the opposite one's. The interface energy is against the bulk semiconductor and the strained contact, whose strain energy is the learned potential's, at the chemical potentials given, which are in the middle of any range that is left free, and against the pure element for any added atoms. That with no reservoir has each cell at the potentials that favour it least, of those that the two crystals allow. A relaxation has settled once its forces are under 0.12 eV/Å and the next step promises under 0.03 eV, or once they are under 0.35 eV/Å and two steps have gained under 0.03 eV.", "check_against_measurements": {"summary": "This method failed its comparison with measurements on such contacts. Against published electron barriers of 28 contacts on ZnO and β-Ga₂O₃, it was 0.57 eV off (root mean square), and 0.28 eV too low on average. The difference between two contacts was 0.75 eV off, which is worse than the 0.25 eV of predicting none, as it makes barriers vary with the metal far more than measured ones do. Compounds and interface energies are unchecked. That comparison came before the search was made to favour stoichiometric faces, and a rerun of most of its cases was still worse than predicting none. The calculated gaps of ZnO and β-Ga₂O₃ are only 2.50 and 4.19 eV, against a measured 3.35 (as quoted in Allen's thesis, University of Canterbury, 2008) and 4.88 (as quoted by Mock et al., Physical Review B 96, 245205, 2017), so hole barriers are probably too low. So these values are this method's, and aren't known to be a real contact's.", "properties": {}}, "notes": ["with one cell, the barrier is that of the arrangement found, and another search could give a different one", "on this polar face the barrier is rough, as the potential's slope in the semiconductor's middle is followed in a straight line to the face", "every interface is clean and at 0 K; the search lets the outer 3 to 4 Å of each crystal mix, which for a reactive metal can take up most or all of the contact, as that may be only 11 Å thick", "the search is short and can miss the lowest arrangement, and the barriers have no image lowering or band bending", "the k-mesh is shifted to leave out the zone's centre, so states at a band's very edge aren't sampled; a negative barrier means that the Fermi level lies in the band, and its size is rough", "VASP supplied the band edges' small steps from the k-mesh to the true extrema, and the spin–orbit shift", "in choosing the cells, any more or less O than a stoichiometric face has was priced at whichever end of the semiconductor's range of chemical potentials favours it least", "the search could add or remove outer atoms, so the element that meets the contact needn't be the one that usually ends this face"], "caution": "Some of these results are doubtful; see the notes after them.", "electron_barrier_eV": 0.0, "hole_barrier_eV": 2.49, "hse06_band_gap_eV": 2.5, "interface_energy_J_per_m2": 1.0, "interface_energy_with_no_reservoir_J_per_m2": 1.06, "values_are": "means over the cells", "cells_without_a_result": 0, "barrier_standard_error_eV": 0.27, "barrier_standard_error_is": "from the 0.27 eV by which such a contact's cells usually scatter", "chemical_potentials_against_the_elements_eV": {"Zn": -1.64, "O": -1.64, "Ni": -0.29, "Sn": -0.21}, "cells": [{"contact_face": "(001)", "contact_strains_percent": [2.5, -4.2], "area_angstrom2": 72.7, "formula": "Ni25O72Sn36Zn72", "electron_barrier_eV": 0.0, "hole_barrier_eV": 2.49, "interface_energy_J_per_m2": 1.0, "rough_electron_barrier_at_the_opposite_face_eV": -0.07, "k_mesh": [4, 2, 1], "largest_force_eV_per_angstrom": 0.094, "relaxation_settled": true, "thickest_mixed_layer_angstrom": 0.0, "contact_atoms": 61, "contact_atoms_over_3.6_angstrom_from_the_semiconductors": 45, "structure_from_the_learned_potential": {"lattice_angstrom": [[-6.478, 0.0, 0.0], [3.239, -11.219, 0.0], [3.276, -4.55, 39.106]], "species": ["Sn", "Sn", "Sn", "Ni", "Ni", "Ni", "Sn", "Sn", "Sn", "Sn", "Sn", "Sn", "Ni", "Ni", "O", "O", "O", "O", "O", "O", "O", "O", "Zn", "Zn", "Zn", "Zn", "Zn", "Zn", "Zn", "Zn", "O", "O", "O", "O", "O", "O", "O", "O", "Zn", "Zn", "Zn", "Zn", "Zn", "Zn", "Zn", "Zn", "O", "O", "O", "O", "O", "O", "O", "O", "Zn", "Zn", "Zn", "Zn", "Zn", "Zn", "Zn", "Zn", "O", "O", "O", "O", "O", "O", "O", "O", "Zn", "Zn", "Zn", "Zn", "Zn", "Zn", "Zn", "Zn", "O", "O", "O", "O", "O", "O", "O", "O", "Zn", "Zn", "Zn", "Zn", "Zn", "Zn", "Zn", "Zn", "O", "O", "O", "O", "O", "O", "O", "O", "Zn", "Zn", "Zn", "Zn", "Zn", "Zn", "Zn", "Zn", "O", "O", "O", "O", "O", "O", "O", "O", "Zn", "Zn", "Zn", "Zn", "Zn", "Zn", "Zn", "Zn", "O", "O", "O", "O", "O", "O", "O", "O", "Zn", "Zn", "Zn", "Zn", "Zn", "Zn", "Zn", "Zn", "O", "O", "O", "O", "O", "O", "O", "O", "Zn", "Zn", "Zn", "Zn", "Zn", "Zn", "Zn", "Zn", "Ni", "Sn", "Sn", "Sn", "Ni", "Sn", "Sn", "Sn", "Ni", "Ni", "Ni", "Sn", "Sn", "Sn", "Sn", "Sn", "Sn", "Ni", "Ni", "Ni", "Ni", "Ni", "Ni", "Sn", "Sn", "Sn", "Sn", "Sn", "Sn", "Ni", "Ni", "Ni", "Sn", "Sn", "Sn", "Sn", "Sn", "Sn", "Ni", "Ni", "Ni", "Ni", "Ni", "Ni", "Sn", "Sn", "Sn"], "cartesian_positions_angstrom": [[-0.368, -10.772, -15.247], [-4.684, -3.206, -15.225], [0.688, -7.024, -15.114], [-2.312, -4.032, -14.28], [-1.326, -0.239, -14.234], [-3.414, -7.729, -14.215], [-5.678, -0.81, -13.114], [-0.149, -4.817, -13.18], [-1.391, -8.612, -13.014], [-3.595, -5.613, -12.854], [1.673, -9.184, -12.811], [-2.319, -2.073, -12.775], [-4.644, -3.179, -12.705], [-0.177, -10.926, -12.699], [-1.67, -2.685, -10.799], [-1.591, -8.392, -10.804], [-4.827, -2.858, -10.757], [1.661, -8.494, -10.767], [-3.276, -5.648, -10.758], [0.006, -11.184, -10.718], [-0.061, -5.566, -10.839], [-3.163, -11.249, -10.778], [-0.03, -3.699, -10.182], [-4.815, -0.976, -10.106], [1.503, -6.573, -10.174], [-1.604, -6.537, -10.146], [-3.22, -3.748, -10.091], [-0.018, -9.348, -10.055], [-3.145, -9.413, -10.104], [-1.557, -0.81, -10.07], [-0.015, -3.728, -8.204], [1.596, -6.552, -8.21], [-4.841, -0.949, -8.137], [-3.229, -3.752, -8.146], [-1.629, -6.544, -8.18], [0.003, -9.34, -8.114], [-3.22, -9.349, -8.149], [-1.607, -0.92, -8.121], [-0.012, -5.596, -7.535], [-6.451, -0.002, -7.489], [-4.869, -2.824, -7.515], [-3.26, -5.631, -7.526], [-1.616, -2.8, -7.504], [-3.238, -0.003, -7.483], [1.638, -8.407, -7.508], [-1.618, -8.395, -7.486], [-1.618, -8.406, -5.53], [-3.246, -5.613, -5.559], [-4.861, -2.811, -5.548], [1.624, -8.408, -5.546], [-0.003, -5.606, -5.567], [-1.62, -2.806, -5.541], [0.002, -11.217, -5.524], [0.006, 0.003, -5.53], [-3.238, -9.347, -4.894], [1.612, -6.54, -4.899], [-0.002, -3.743, -4.898], [0.004, -9.345, -4.897], [-1.622, -6.534, -4.899], [-3.241, -3.745, -4.902], [-4.855, -0.944, -4.895], [-1.615, -0.937, -4.896], [-3.239, -9.35, -2.929], [1.619, -6.545, -2.929], [0.0, -3.74, -2.929], [0.0, -9.35, -2.929], [-1.619, -6.545, -2.929], [-3.239, -3.74, -2.929], [-4.858, -0.935, -2.929], [-1.619, -0.935, -2.929], [-1.619, -8.415, -2.296], [-3.239, -5.61, -2.296], [-4.858, -2.805, -2.296], [1.619, -8.415, -2.296], [0.0, -5.61, -2.296], [-1.619, -2.805, -2.296], [0.0, -11.219, -2.296], [0.0, 0.0, -2.296], [-1.619, -8.415, -0.316], [-3.239, -5.61, -0.316], [-4.858, -2.805, -0.316], [1.619, -8.415, -0.316], [0.0, -5.61, -0.316], [-1.619, -2.805, -0.316], [0.0, -11.219, -0.316], [0.0, 0.0, -0.316], [-3.239, -9.35, 0.316], [1.619, -6.545, 0.316], [0.0, -3.74, 0.316], [0.0, -9.35, 0.316], [-1.619, -6.545, 0.316], [-3.239, -3.74, 0.316], [-4.858, -0.935, 0.316], [-1.619, -0.935, 0.316], [-3.239, -9.35, 2.296], [1.619, -6.545, 2.296], [0.0, -3.74, 2.296], [0.0, -9.35, 2.296], [-1.619, -6.545, 2.296], [-3.239, -3.74, 2.296], [-4.858, -0.935, 2.296], [-1.619, -0.935, 2.296], [-1.619, -8.415, 2.929], [-3.239, -5.61, 2.929], [-4.858, -2.805, 2.929], [1.619, -8.415, 2.929], [0.0, -5.61, 2.929], [-1.619, -2.805, 2.929], [0.0, -11.219, 2.929], [0.0, 0.0, 2.929], [-1.625, -8.427, 4.925], [-3.236, -5.605, 4.908], [-4.856, -2.8, 4.915], [1.618, -8.421, 4.914], [0.005, -5.606, 4.913], [-1.62, -2.798, 4.906], [0.001, -11.216, 4.924], [-0.012, 0.003, 4.914], [-3.25, -9.359, 5.546], [1.626, -6.552, 5.506], [-0.006, -3.731, 5.516], [0.003, -9.348, 5.54], [-1.619, -6.547, 5.505], [-3.232, -3.735, 5.517], [-4.869, -0.926, 5.516], [-1.62, -0.94, 5.539], [-4.887, -0.911, 7.507], [1.642, -6.56, 7.494], [-0.012, -3.718, 7.504], [-3.267, -9.368, 7.551], [-1.613, -6.542, 7.495], [-1.623, -0.959, 7.534], [0.011, -9.336, 7.549], [-3.218, -3.735, 7.505], [-1.623, -2.814, 8.19], [-3.246, -0.016, 8.079], [-1.643, -8.411, 8.072], [-3.266, -11.238, 8.183], [-3.236, -5.603, 8.096], [1.624, -8.391, 8.174], [-4.848, -2.796, 8.062], [0.023, -5.603, 8.044], [-3.313, -11.253, 10.196], [0.059, -5.596, 10.016], [-1.664, -8.395, 10.077], [-4.816, -2.793, 10.03], [-3.257, 0.0, 10.074], [-1.627, -2.848, 10.217], [-3.213, -5.63, 10.083], [1.605, -8.369, 10.224], [-3.3, -3.797, 10.814], [-1.724, -0.974, 10.895], [-0.037, -9.348, 10.594], [-1.577, -6.521, 10.657], [-3.262, -9.363, 10.807], [0.07, -3.756, 10.707], [1.645, -6.458, 10.882], [-4.865, -0.939, 10.77], [1.677, -4.795, 12.991], [-1.617, -9.783, 13.126], [0.79, -2.332, 13.106], [-0.552, -6.065, 13.115], [-3.557, -0.847, 13.048], [-2.634, -3.308, 13.561], [2.764, -7.093, 13.585], [1.819, -10.774, 13.576], [-0.408, -4.002, 14.639], [0.712, -0.342, 14.718], [-1.524, -7.775, 14.703], [0.784, -8.526, 15.438], [1.86, -4.761, 15.567], [-3.505, -1.037, 15.598], [-1.44, -5.732, 16.22], [3.971, -9.497, 16.258], [-0.361, -2.01, 16.25], [2.805, -7.103, 16.295], [1.761, -10.834, 16.303], [-2.567, -3.368, 16.325], [-3.501, -5.124, 17.991], [1.9, -8.854, 17.978], [-2.407, -1.372, 17.999], [0.75, -6.479, 18.092], [-0.31, -10.2, 18.113], [1.842, -2.728, 18.128], [-2.532, -7.442, 18.772], [-0.363, 0.039, 18.778], [-1.448, -3.71, 18.772], [-0.295, -8.17, 19.717], [-4.603, -0.682, 19.719], [0.785, -4.431, 19.716], [-3.456, -5.144, 20.634], [1.95, -8.89, 20.633], [-2.368, -1.412, 20.643], [-0.238, -6.134, 21.325], [-1.313, -9.877, 21.354], [0.852, -2.387, 21.343], [-2.464, -7.48, 21.414], [-0.299, -0.007, 21.409], [-1.386, -3.737, 21.407], [-2.371, -5.469, 23.016], [3.089, -9.242, 23.022], [-1.245, -1.755, 23.038], [1.949, -6.854, 23.219], [0.881, -10.607, 23.197], [-3.447, -3.1, 23.246]]}, "structure_relaxed_in_r2scan": {"lattice_angstrom": [[-6.478, 0.0, 0.0], [3.239, -11.219, 0.0], [3.34, -4.576, 39.094]], "species": ["Sn", "Sn", "Sn", "Ni", "Ni", "Ni", "Sn", "Sn", "Sn", "Sn", "Sn", "Sn", "Ni", "Ni", "O", "O", "O", "O", "O", "O", "O", "O", "Zn", "Zn", "Zn", "Zn", "Zn", "Zn", "Zn", "Zn", "O", "O", "O", "O", "O", "O", "O", "O", "Zn", "Zn", "Zn", "Zn", "Zn", "Zn", "Zn", "Zn", "O", "O", "O", "O", "O", "O", "O", "O", "Zn", "Zn", "Zn", "Zn", "Zn", "Zn", "Zn", "Zn", "O", "O", "O", "O", "O", "O", "O", "O", "Zn", "Zn", "Zn", "Zn", "Zn", "Zn", "Zn", "Zn", "O", "O", "O", "O", "O", "O", "O", "O", "Zn", "Zn", "Zn", "Zn", "Zn", "Zn", "Zn", "Zn", "O", "O", "O", "O", "O", "O", "O", "O", "Zn", "Zn", "Zn", "Zn", "Zn", "Zn", "Zn", "Zn", "O", "O", "O", "O", "O", "O", "O", "O", "Zn", "Zn", "Zn", "Zn", "Zn", "Zn", "Zn", "Zn", "O", "O", "O", "O", "O", "O", "O", "O", "Zn", "Zn", "Zn", "Zn", "Zn", "Zn", "Zn", "Zn", "O", "O", "O", "O", "O", "O", "O", "O", "Zn", "Zn", "Zn", "Zn", "Zn", "Zn", "Zn", "Zn", "Ni", "Sn", "Sn", "Sn", "Ni", "Sn", "Sn", "Sn", "Ni", "Ni", "Ni", "Sn", "Sn", "Sn", "Sn", "Sn", "Sn", "Ni", "Ni", "Ni", "Ni", "Ni", "Ni", "Sn", "Sn", "Sn", "Sn", "Sn", "Sn", "Ni", "Ni", "Ni", "Sn", "Sn", "Sn", "Sn", "Sn", "Sn", "Ni", "Ni", "Ni", "Ni", "Ni", "Ni", "Sn", "Sn", "Sn"], "cartesian_positions_angstrom": [[-0.402, -10.793, -15.233], [-4.734, -3.174, -15.2], [0.629, -7.047, -15.015], [-2.368, -4.015, -14.318], [-1.352, -0.252, -14.264], [-3.424, -7.718, -14.219], [-5.67, -0.806, -13.163], [-0.172, -4.735, -13.24], [-1.393, -8.613, -13.038], [-3.612, -5.595, -12.853], [1.666, -9.185, -12.821], [-2.296, -2.079, -12.768], [-4.632, -3.178, -12.676], [-0.153, -10.929, -12.684], [-1.678, -2.682, -10.791], [-1.583, -8.401, -10.784], [-4.815, -2.843, -10.725], [1.666, -8.498, -10.766], [-3.271, -5.652, -10.755], [0.018, -11.202, -10.687], [-0.047, -5.571, -10.788], [-3.171, -11.242, -10.718], [-0.021, -3.702, -10.197], [-4.82, -0.961, -10.095], [1.513, -6.578, -10.172], [-1.598, -6.543, -10.154], [-3.216, -3.758, -10.085], [-0.01, -9.351, -10.061], [-3.139, -9.4, -10.098], [-1.552, -0.815, -10.044], [-0.014, -3.725, -8.201], [1.6, -6.556, -8.197], [-4.838, -0.95, -8.113], [-3.227, -3.758, -8.135], [-1.63, -6.546, -8.171], [0.006, -9.342, -8.108], [-3.218, -9.347, -8.131], [-1.608, -0.926, -8.088], [-0.012, -5.595, -7.553], [-6.448, 0.0, -7.491], [-4.866, -2.826, -7.52], [-3.256, -5.638, -7.526], [-1.613, -2.807, -7.501], [-3.236, -0.001, -7.482], [1.639, -8.41, -7.508], [-1.612, -8.395, -7.491], [-1.616, -8.406, -5.524], [-3.245, -5.615, -5.551], [-4.86, -2.814, -5.544], [1.625, -8.408, -5.537], [-0.002, -5.606, -5.569], [-1.619, -2.81, -5.53], [0.002, -11.217, -5.513], [0.008, 0.003, -5.52], [-3.235, -9.345, -4.9], [1.611, -6.539, -4.906], [0.001, -3.745, -4.903], [0.005, -9.344, -4.901], [-1.618, -6.532, -4.906], [-3.241, -3.746, -4.907], [-4.854, -0.945, -4.902], [-1.613, -0.936, -4.902], [-3.239, -9.35, -2.929], [1.619, -6.545, -2.929], [0.0, -3.74, -2.929], [0.0, -9.35, -2.929], [-1.619, -6.545, -2.929], [-3.239, -3.74, -2.929], [-4.858, -0.935, -2.929], [-1.619, -0.935, -2.929], [-1.619, -8.415, -2.296], [-3.239, -5.61, -2.296], [-4.858, -2.805, -2.296], [1.619, -8.415, -2.296], [0.0, -5.61, -2.296], [-1.619, -2.805, -2.296], [0.0, -11.219, -2.296], [0.0, 0.0, -2.296], [-1.619, -8.415, -0.316], [-3.239, -5.61, -0.316], [-4.858, -2.805, -0.316], [1.619, -8.415, -0.316], [0.0, -5.61, -0.316], [-1.619, -2.805, -0.316], [0.0, -11.219, -0.316], [0.0, 0.0, -0.316], [-3.239, -9.35, 0.316], [1.619, -6.545, 0.316], [0.0, -3.74, 0.316], [0.0, -9.35, 0.316], [-1.619, -6.545, 0.316], [-3.239, -3.74, 0.316], [-4.858, -0.935, 0.316], [-1.619, -0.935, 0.316], [-3.239, -9.35, 2.296], [1.619, -6.545, 2.296], [0.0, -3.74, 2.296], [0.0, -9.35, 2.296], [-1.619, -6.545, 2.296], [-3.239, -3.74, 2.296], [-4.858, -0.935, 2.296], [-1.619, -0.935, 2.296], [-1.619, -8.415, 2.929], [-3.239, -5.61, 2.929], [-4.858, -2.805, 2.929], [1.619, -8.415, 2.929], [0.0, -5.61, 2.929], [-1.619, -2.805, 2.929], [0.0, -11.219, 2.929], [0.0, 0.0, 2.929], [-1.626, -8.429, 4.919], [-3.236, -5.607, 4.9], [-4.852, -2.802, 4.909], [1.619, -8.423, 4.904], [0.009, -5.608, 4.908], [-1.617, -2.802, 4.897], [0.003, -11.218, 4.916], [-0.012, 0.001, 4.907], [-3.252, -9.359, 5.553], [1.63, -6.556, 5.515], [-0.003, -3.73, 5.52], [0.006, -9.348, 5.546], [-1.617, -6.546, 5.506], [-3.227, -3.737, 5.525], [-4.868, -0.926, 5.519], [-1.619, -0.945, 5.545], [-4.885, -0.916, 7.498], [1.65, -6.574, 7.492], [-0.005, -3.72, 7.496], [-3.272, -9.372, 7.544], [-1.609, -6.54, 7.483], [-1.624, -0.971, 7.527], [0.014, -9.343, 7.541], [-3.209, -3.744, 7.501], [-1.614, -2.824, 8.216], [-3.243, -0.022, 8.095], [-1.642, -8.412, 8.077], [-3.267, -11.245, 8.188], [-3.231, -5.61, 8.118], [1.622, -8.401, 8.211], [-4.837, -2.802, 8.076], [0.033, -5.606, 8.051], [-3.31, -11.27, 10.181], [0.088, -5.592, 10.008], [-1.664, -8.381, 10.059], [-4.781, -2.8, 10.033], [-3.256, -0.013, 10.077], [-1.604, -2.858, 10.228], [-3.209, -5.638, 10.098], [1.595, -8.396, 10.248], [-3.276, -3.806, 10.841], [-1.718, -0.975, 10.903], [-0.067, -9.363, 10.632], [-1.552, -6.513, 10.665], [-3.245, -9.376, 10.822], [0.108, -3.764, 10.744], [1.648, -6.473, 10.897], [-4.862, -0.948, 10.776], [1.61, -4.753, 12.979], [-1.66, -9.745, 13.116], [0.734, -2.3, 13.11], [-0.628, -6.036, 13.131], [-3.609, -0.826, 13.061], [-2.67, -3.318, 13.593], [2.713, -7.061, 13.618], [1.793, -10.811, 13.58], [-0.415, -3.986, 14.649], [0.716, -0.315, 14.73], [-1.546, -7.753, 14.722], [0.777, -8.511, 15.392], [1.851, -4.754, 15.567], [-3.505, -1.041, 15.596], [-1.457, -5.711, 16.234], [3.945, -9.465, 16.266], [-0.382, -1.974, 16.254], [2.779, -7.082, 16.313], [1.739, -10.807, 16.299], [-2.574, -3.356, 16.338], [-3.524, -5.104, 18.016], [1.878, -8.856, 18.003], [-2.432, -1.355, 18.018], [0.73, -6.485, 18.06], [-0.341, -10.195, 18.073], [1.822, -2.722, 18.104], [-2.543, -7.435, 18.779], [-0.364, 0.031, 18.789], [-1.442, -3.705, 18.766], [-0.296, -8.191, 19.694], [-4.591, -0.685, 19.707], [0.796, -4.433, 19.7], [-3.437, -5.15, 20.644], [1.96, -8.919, 20.646], [-2.343, -1.431, 20.644], [-0.221, -6.154, 21.3], [-1.295, -9.896, 21.362], [0.876, -2.396, 21.346], [-2.419, -7.521, 21.424], [-0.248, -0.045, 21.446], [-1.33, -3.765, 21.416], [-2.375, -5.477, 23.035], [3.101, -9.27, 23.067], [-1.237, -1.787, 23.078], [1.972, -6.881, 23.163], [0.901, -10.645, 23.16], [-3.428, -3.117, 23.207]]}}], "notes_on_the_results": {"notes": ["at electron barriers under 0.37 eV the Fermi level is inside r²SCAN's own conduction band, whose electrons may hold the barrier up", "the search could add or remove atoms at the chemical potentials given, as if from a reservoir, and the interface energy includes what that gained; had the two crystals been their only source, with pure elements left over, the same cells would give 1.06 J/m², or less if those elements reacted in turn"]}, "run_times": ["structure search with the learned potential PET-MAD (205 atoms): 602 s on 16 vCPUs (Intel Xeon).", "r²SCAN relaxation in our DFT code (205 atoms): 267 s on 16 vCPUs (AMD EPYC).", "r²SCAN single point in our DFT code (205 atoms): 1,090 s on 16 vCPUs (AMD EPYC)."]}